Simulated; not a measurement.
{"formula": "RaCuCmS3", "space_group": "Cmcm", "property": "relaxed structure and formation energy", "method": {"name": "r²SCAN+rVV10", "program": "dft", "known_error": "On compounds of Pa to Cm in our tests, with or without rVV10, it missed over 50 measured formation enthalpies by 0.07 to 0.08 eV per atom and 147 volumes by 2.2% on average."}, "notes": ["DFT took every step of the relaxation. No distortion of lower symmetry was looked for, except any that an order of spins or orbitals brings, so the crystal may be unstable against one.", "The values with spin–orbit coupling rest on a further run, with no atom moved and the spins started along c. All the others leave it out. With Pa to Cm we haven't tested the coupling's effect on the formation energy against measurement, and it can differ much between functionals and between programs.", "The hull is built from a list of measured and predicted phases of these elements, in the same method. Most of those were relaxed by a learned potential and then loosely by DFT, which in a few left the potential's cell as it was.", "In our tests the cohesive energies of 22 transition metals missed by 0.4 eV per atom on average, and a compound carries its elements' errors in proportion.", "In our tests the cohesive energies of Th to Cm missed by up to 1 eV per atom.", "The density takes Cm's mass number as 247.", "A label such as S1 counts that element's sites, in the structure's order.", "Nearly all the compounds of Cm and Ra from which the hull is built are copies of like elements' compounds, so a missing competing phase is likelier than usual.", "Radium and curium have no stable isotopes, so this crystal is radioactive.", "Its gap is called direct or indirect in the zone of the magnetic cell, which is twice as large as the crystal's primitive cell and folds its bands.", "The gap in r²SCAN+rVV10 is typically 20 to 30% too narrow, by our tests.", "r²SCAN+rVV10 can choose the wrong magnetic order, or give one to a crystal that really has none."], "structure": {"cell": {"a": 4.073, "b": 13.756, "c": 10.397}, "sites": [["Ra", "4c", 0, 0.2581, 0.25], ["Cu", "4c", 0, 0.5348, 0.25], ["Cm", "4a", 0, 0, 0], ["S", "4c", 0, 0.939, 0.25], ["S", "8f", 0, 0.3687, 0.5652]], "relaxed_in": "r²SCAN+rVV10", "before_relaxation": {"source": "a guess, made by putting other elements into another crystal's structure, with its cell estimated from like compounds, by learned potentials and a fit to DFT's volumes", "space_group": "Cmcm", "cell": {"a": 4.126, "b": 13.767, "c": 10.565}, "sites": [["Ra", "4c", 0, 0.2556, 0.25], ["Cu", "4c", 0, 0.5316, 0.25], ["Cm", "4a", 0, 0, 0], ["S", "4c", 0, 0.9332, 0.25], ["S", "8f", 0, 0.367, 0.5686]]}}, "values": {"formation_energy_eV_per_atom": -1.89, "energy_above_hull_meV_per_atom": 0, "cohesive_energy_eV_per_atom": 5.09, "band_gap_eV": 1.51, "gap_is_direct": false, "least_direct_gap_eV": 1.68, "density_g_per_cm3": 7.21, "volume_Å3_per_atom": 24.27, "magnetic_order": "antiferromagnetic", "kind_of_order_is_decided_in_this_method": true, "net_moment_μB_per_formula_unit": 0.0, "formation_energy_with_spin_orbit_eV_per_atom": -1.879, "band_gap_with_spin_orbit_eV": 1.45, "dimensions_of_bonding": 3, "is_polar": false, "nearest_neighbours_Å": {"Cu–S": 2.34, "Cm–S": 2.73, "Ra–S": 3.22}, "neighbours": {"Ra": "8 S (2 at 3.22, 4 at 3.30 and 2 at 3.61 Å)", "Cu": "4 S (2 at 2.34 and 2 at 2.43 Å) [CuS₄ tetrahedron, angles 108 to 114°]", "Cm": "6 S (2 at 2.73 and 4 at 2.81 Å) [CmS₆ octahedron, angles 87 to 93°]", "S1": "2 Cu at 2.43 Å (114° apart), 2 Cm at 2.73 Å and 2 Ra at 3.22 Å", "S2": "1 Cu at 2.34 Å, 2 Cm at 2.81 Å and 3 Ra (2 at 3.30 and 1 at 3.61 Å)"}, "shortest_distances_of_other_pairs_Å": {"Cu–Cm": 3.34, "Ra–Cu": 3.69}, "lowest_mixture_of_other_formulas": [{"formula": "Ra2Cu2CmS5", "space_group": "C2/m", "share_of_atoms": 0.556, "formation_energy_eV_per_atom": -1.655, "structure_is_by_analogy": true}, {"formula": "RaCm2S4", "space_group": "Pnma", "share_of_atoms": 0.389, "formation_energy_eV_per_atom": -2.335, "structure_is_by_analogy": true}, {"formula": "Cu", "share_of_atoms": 0.056}], "energy_above_that_mixture_meV_per_atom": -62}, "notes_on_the_results": {"notes": ["Through its 8 S, Ra shares faces with 2 Ra, edges with 4 Ra, 3 Cu and 6 Cm, and corners with 4 Cu and 4 Cm. Through its 4 S, Cu shares edges with 3 Ra and 4 Cm, and corners with 4 Ra and 2 Cu (Cu–S–Cu 114°). Through its 6 S, Cm shares edges with 6 Ra, 4 Cu and 2 Cm, and corners with 4 Ra and 2 Cm (Cm–S–Cm 144°).", "The formation energy is relative to bcc Ra, fcc Cu, antiferromagnetic distorted double hcp Cm and orthorhombic S₈.", "Another structure of this formula, one built by analogy with a form of BaLaCuS₃, in space group Pnma, lies 62 meV per atom above the crystal.", "The relaxed crystal is itself among the listed phases, one built by analogy with a form of BaGdCuS₃."]}, "run_times": {"relaxation_and_ground_state": ["r²SCAN+rVV10 single point, 10 runs (spin-polarised): from 59 s (12 atoms, 24 k-points, light settings) to 3.2 min (12 atoms, 48 k-points) on 4 vCPUs (Intel Xeon), summing to 18 min.", "r²SCAN+rVV10 single point, 6 runs (spin-polarised): from 14 s (24 atoms, 12 k-points, light settings) to 9.6 min (24 atoms, 72 k-points) on 16 vCPUs, summing to 14 min.", "r²SCAN+rVV10 relaxation (12 atoms, 48 k-points, spin-polarised, 9 steps): 3.4 min on 16 vCPUs (Intel Xeon).", "r²SCAN+rVV10 single point with band energies, 4 runs (24 atoms, spin-polarised): from 34 s (12 k-points, bands at 14 k-points) to 4.3 min (72 k-points, bands at 68 k-points) on 16 vCPUs, summing to 11 min.", "r²SCAN+rVV10+SOC single point with band energies (24 atoms, 12 k-points, bands at 14 k-points): 11 min on 16 vCPUs (Intel Xeon).", "Together these used 12 vCPU-hours."]}}